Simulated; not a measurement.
{"formula": "Na4Ce3PmS8", "space_group": "R-3m", "property": "effective masses", "method": {"name": "r²SCAN without spin–orbit coupling or phonons, as the bare bands' conductivity masses, averaged over each edge's carriers at 300 K", "program": "Our DFT code and BoltzTraP2 26.3.1", "known_error": "We have no test on magnets or on bands as narrow as its holes', whose masses depend strongly on the functional, and whose real carriers often hop as small polarons."}, "notes": ["A carrier's mass is the harmonic mean over directions.", "The distance to the next band is the least at one k-point, among the states within 0.1 eV of the edge.", "A density-of-states mass is that of one band with both spins which would hold as many carriers.", "Real 4f levels, which are left out, can lie within the gap, and then take the place of a band edge.", "Spin–orbit coupling splits a degenerate valence top, and can make the holes' density-of-states mass lighter.", "The moments are held in their order, which a real crystal may have lost at 300 K. Another order, even of nearly the same energy, can halve or double a heavy mass.", "Values are capped at 50 mₑ. A heavier mass is only rough, and the interpolation's noise can make it far too light.", "The calculated cell is nearly 4 copies of a smaller one. That folds the bands, so the next band can be the same one, brought from another wavevector.", "The remaining notes are on the crystal's structure and ground state.", "Pm is calculated as trivalent, with its 4f electrons held in the core, so their moment and levels are left out. Its PAW file is pslibrary's, regenerated with an added f projector that was set by agreement with VASP.", "r²SCAN leaves the 4f electron of trivalent Ce at the Fermi level, which can make an insulator a metal. A partly filled 4f shell has several states in r²SCAN, and a calculation can end in one that is up to 0.1 eV per atom above the lowest.", "Beside the open 4f shell of trivalent Ce, Eu or Yb, the gap in r²SCAN usually opens at the 4f levels, and was 4 to 8 times too narrow in our tests on five oxides.", "r²SCAN can choose the wrong magnetic order, or give one to a crystal that really has none."], "caution": "Some of these results are doubtful; see the notes after them.", "structure": {"cell": {"a": 8.3, "c": 19.868}, "sites": [["Na", "3a", 0, 0, 0], ["Na", "9e", 0.5, 0, 0], ["Ce", "9d", 0.5, 0, 0.5], ["Pm", "3b", 0, 0, 0.5], ["S", "6c", 0, 0, 0.2451], ["S", "18h", 0.1653, 0.8347, 0.5781]], "relaxed_in": "r²SCAN", "starting_structure": "a calculated one from the Alexandria database"}, "values": {"electron_mass_mₑ": 2.0, "electron_masses_by_direction_mₑ": {"in the ab plane": 2.3, "along c": 1.5}, "electron_density_of_states_mass_mₑ": 1.2, "effective_density_of_conduction_states_at_300_K_per_cm3": 3.2e+19, "distance_to_the_next_conduction_band_of_its_spin_eV": 0.0, "distance_to_the_conduction_bottom_of_the_other_spin_eV": 0.13, "hole_mass_mₑ": "over 50", "hole_masses_by_direction_mₑ": {"in the ab plane": "over 50", "along c": "over 50"}, "hole_density_of_states_mass_mₑ": 24, "effective_density_of_valence_states_at_300_K_per_cm3": 2.9e+21, "distance_to_the_next_valence_band_of_its_spin_eV": 0.0, "distance_to_the_valence_top_of_the_other_spin_eV": 2.02}, "ground_state": {"method": "r²SCAN", "program": "our DFT code", "energy_above_hull_meV_per_atom": 0, "magnetic_order_without_the_4f_moments_of_Pm": "ferromagnetic", "kind_of_order_is_decided_in_this_method": false}, "notes_on_the_results": {"notes": ["Holes: 85 mₑ in the ab plane and 510 along c, with a harmonic mean of 120. Their density-of-states mass, that of one band with both spins which would hold as many carriers as all their valleys do, is 23.5 mₑ. Two bands of one spin meet at the edge, to within 5 meV. The other spin's edge lies about 2.02 eV lower.", "The gap of these bands, 0.76 eV, is well under HSE06's, 2.85, so their edges may be other states than the real ones, or have other shapes.", "The conduction band may be cerium's 4f, which r²SCAN misplaces.", "The remaining notes are on the crystal's structure and ground state.", "The magnetic order is undecided, since the lowest states are too close to rank with confidence.", "The gap depends on the order: in r²SCAN and on the same k-points, another state, with opposed spins and no net moment, has a gap that is 0.06 eV wider."]}, "run_times": {"this_property": ["Our DFT code, r²SCAN single point with band energies, 5 runs (16 atoms, 98 k-points, spin-polarised): from 13 s (bands at 89 k-points) to 1.8 min (bands at 320 k-points) on 16 vCPUs, summing to 5.0 min.", "BoltzTraP2, band interpolation and Boltzmann transport (16 atoms, 15 bands, 156 irreducible k-points): 5 s on 4 vCPUs (AMD EPYC).", "Together these used 80 vCPU-minutes."]}}